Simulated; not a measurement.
{"formula": "PuCm2O6", "space_group": "P-3m1", "property": "magnetic ground state among collinear orders", "method": {"name": "r²SCAN+U (U = 1 eV on Pu)", "program": "dft", "known_error": "Our tests don't give its error for the magnetic order of a compound of Np or Pu, and it can choose the wrong order, or give one to a crystal that really has none."}, "notes": ["The moments are spins alone, and a site's is that within a sphere whose radius is about 0.4 of its atom's shortest bond.", "A label such as O1 counts that element's sites, in the structure's order.", "The values with spin–orbit coupling rest on a further run, with no atom moved and the spins started along c. All the others leave it out. A small change in an actinide's spin doesn't show that the coupling matters little.", "The polarisation is averaged over about 0.1 eV.", "Nearly all the compounds of Cm from which the hull is built are copies of like elements' compounds, so a missing competing phase is likelier than usual.", "The moments on plutonium are the spins alone, without the orbital moment, which opposes the spin and is usually as large or larger. The real moments on plutonium, and their order, may be quite different, or they may vanish."], "caution": "Some of these results are doubtful; see the notes after them.", "values": {"magnetic_order": "ferromagnetic", "kind_of_order_is_decided_in_this_method": false, "net_moment_μB_per_formula_unit": 16.0, "magnetisation_T": 1.57, "site_moments_μB": {"Pu": 3.02, "Cm": 6.11, "O1": -0.17, "O2": -0.1, "O3": -0.08}, "spin_polarisation_at_fermi_level_percent": 100, "whole_band_gap_of_the_insulating_spin_eV": 3.29, "with_spin_orbit": {"sizes_of_spin_moments_μB": {"Pu": 2.85, "Cm": 5.9, "O": 0.09}, "net_spin_moment_μB_per_formula_unit": 15.54}, "without_it_on_the_same_k_points": {"sizes_of_spin_moments_μB": {"Pu": 3.02, "Cm": 6.11, "O": 0.12}, "net_spin_moment_μB_per_formula_unit": 16.0}, "list_of_orders": [{"order": "parallel spins", "energy_meV_per_magnetic_atom": 0}, {"order": "spins opposed in none of the Cm–Pu pairs at 3.78 Å and all of the Cm–Cm pairs at 3.80 Å", "energy_meV_per_magnetic_atom": 4.0}, {"order": "spins opposed in 1/6 of the Cm–Pu pairs at 3.78 Å and 1/6 of the Cm–Cm pairs at 3.80 Å", "energy_meV_per_magnetic_atom": 16.2}, {"order": "Cm opposed to Pu (spins opposed in all of the Cm–Pu pairs at 3.78 Å and none of the Cm–Cm pairs at 3.80 Å)", "energy_meV_per_magnetic_atom": 42}]}, "structure": {"cell": {"a": 3.875, "c": 9.159}, "sites": [["Pu", "1a", 0, 0, 0], ["Cm", "2d", "1/3", "2/3", 0.3325], ["O", "2c", 0, 0, 0.2307], ["O", "2d", "1/3", "2/3", 0.0701], ["O", "2d", "1/3", "2/3", 0.5889]], "relaxed_in": "r²SCAN+U (U = 1 eV on Pu)", "starting_structure": "a guess, made by putting other elements into another crystal's structure, with its cell estimated from like compounds, by learned potentials and a fit to DFT's volumes"}, "ground_state": {"method": "r²SCAN+U", "program": "dft", "energy_above_hull_meV_per_atom": 0}, "notes_on_the_results": {"notes": ["By their coarse meshes of k-points, the list's energies can be several meV off.", "The magnetic order is undecided, since the lowest states are too close to rank with confidence. One of them has opposed spins and no net moment, and the values are for another.", "This is the lowest state found from ten collinear starts. The list's distances and energies, per Pu or Cm atom, are from rougher runs with fewer k-points, on the structure relaxed from parallel spins. With the two compared states relaxed and with the full k-points, the best other state lies 3.3 meV per Pu or Cm atom higher. The list leaves out further states, from +24 up.", "The electrons with a U may settle in several states, and this is the lowest that a search found in this cell.", "It is a half-metal, with its gap in the minority spin.", "The crystal comes out as a metal with its U, which suits insulators: a U favours moments, and an order of charges or orbitals that would open a gap can be missed."]}}